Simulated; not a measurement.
{"formula": "Cu2HgGeSeS3", "space_group": "Cm", "property": "Seebeck coefficient against doping and temperature", "of": {"carriers": "electrons"}, "method": {"name": "Boltzmann equation at a constant relaxation time, on HSE06's bands with spin–orbit coupling, as our own script fitted them to its levels and r²SCAN's", "program": "The DFT code and BoltzTraP2 26.3.1", "known_error": "In our tests on 16 doped crystals with gaps under 1 eV in r²SCAN, it missed 66 measured coefficients by 20 μV/K in the median, and nine in ten by under 70."}, "notes": ["BoltzTraP2 interpolated the bands from 597 k-points that symmetry leaves distinct, and misses further points near the edges by about 1 meV.", "Each mass is that of one parabolic band with as many electrons and the same conductivity or Seebeck coefficient.", "The values without an axis are for grains of all orientations side by side. In so low a symmetry the axes are the conductivity's principal ones, which are found anew at each doping and temperature.", "While one sign of carrier conducts, the coefficient depends on how the relaxation time changes with energy, and not on its length. The second set of values has scattering in proportion to the density of states, which in doped crystals missed measurements by more, nearly always falling short, and sometimes had the wrong sign.", "Doping only moves the Fermi level in the static crystal's bands, which is crude at 10²¹ per cm³. Phonon drag and polarons are left out, and whether the crystal can be so doped or so heated isn't calculated.", "The remaining notes are on the crystal's structure and ground state.", "r²SCAN puts Cu's and Ag's filled d levels too high, so such a compound's gap is typically 0.6 to 1.1 eV too narrow, and can close."], "caution": "Some of these results are doubtful; see the notes after them.", "values": {"net_doping_per_cm3": [1e+18, 1e+19, 1e+20, 1e+21], "seebeck_coefficient_microvolt_per_K": {"300 K": [-237, -85, -27, null], "600 K": [-329, -152, -61, null], "900 K": [-389, -208, -99, null]}, "seebeck_coefficient_with_scattering_by_density_of_states_microvolt_per_K": {"300 K": [-186, -46, 2, null], "600 K": [-269, -96, 2, null], "900 K": [-320, -137, -8, null]}, "seebeck_coefficient_by_axis_microvolt_per_K": {"best conducting": {"300 K": [-236, -84, -29, null], "600 K": [-327, -151, -65, null], "900 K": [-387, -207, -104, null]}, "second": {"300 K": [-238, -85, -27, null], "600 K": [-330, -154, -61, null], "900 K": [-392, -211, -99, null]}, "third": {"300 K": [-238, -86, -26, null], "600 K": [-331, -151, -58, null], "900 K": [-387, -205, -92, null]}}, "conductivity_over_relaxation_time_1e18_per_ohm_m_s": {"300 K": [0.2, 1.8, 11, null], "600 K": [0.18, 1.6, 11, null], "900 K": [0.16, 1.5, 11, null]}, "conductivity_over_relaxation_time_by_axis_1e18_per_ohm_m_s": {"best conducting": {"300 K": [0.21, 1.8, 12, null], "600 K": [0.18, 1.7, 11, null], "900 K": [0.16, 1.5, 11, null]}, "second": {"300 K": [0.19, 1.7, 12, null], "600 K": [0.17, 1.6, 11, null], "900 K": [0.16, 1.5, 11, null]}, "third": {"300 K": [0.19, 1.7, 11, null], "600 K": [0.17, 1.6, 10, null], "900 K": [0.16, 1.4, 9.9, null]}}, "undoped_seebeck_coefficient_microvolt_per_K": {"600 K": -495, "900 K": -328}, "undoped_seebeck_coefficient_with_scattering_by_density_of_states_microvolt_per_K": {"600 K": -784, "900 K": -514}, "undoped_seebeck_coefficient_by_axis_microvolt_per_K": {"best conducting": {"600 K": -414, "900 K": -300}, "second": {"600 K": -478, "900 K": -309}, "third": {"600 K": -607, "900 K": -379}}, "undoped_conductivity_over_relaxation_time_1e18_per_ohm_m_s": {"600 K": 0.00044, "900 K": 0.018}, "undoped_conductivity_over_relaxation_time_by_axis_1e18_per_ohm_m_s": {"best conducting": {"600 K": 0.00048, "900 K": 0.019}, "second": {"600 K": 0.00043, "900 K": 0.019}, "third": {"600 K": 0.0004, "900 K": 0.017}}, "undoped_carriers_of_each_sign_per_cm3": {"600 K": 2000000000000000.0, "900 K": 9.5e+16}, "fermi_level_above_the_conduction_band_bottom_eV": {"300 K": [0.0, 0.11, 0.42, null], "600 K": [-0.06, 0.09, 0.41, null], "900 K": [-0.16, 0.05, 0.38, null]}, "conductivity_mass_in_electron_masses": {"300 K": [0.14, 0.16, 0.25, null], "600 K": [0.16, 0.17, 0.25, null], "900 K": [0.18, 0.19, 0.26, null]}, "seebeck_mass_in_electron_masses": {"300 K": [0.13, 0.14, 0.2, null], "600 K": [0.14, 0.14, 0.23, null], "900 K": [0.15, 0.16, 0.25, null]}, "highest_power_factor_over_relaxation_time_1e10_W_per_m_K2_s": {"300 K": 1.4, "600 K": 6.3, "900 K": 15}, "doping_at_that_power_factor_per_cm3": {"300 K": 4e+18, "600 K": 2e+20, "900 K": 2e+20}, "seebeck_coefficient_at_that_power_factor_microvolt_per_K": {"300 K": -136, "600 K": -62, "900 K": -92}, "with_a_coefficient_of_at_least_100_microvolt_per_K": {"highest_power_factor_over_relaxation_time_1e10_W_per_m_K2_s": {"600 K": 3.8, "900 K": 9.9}, "doping_at_that_power_factor_per_cm3": {"600 K": 1e+19, "900 K": 9e+19}, "seebeck_coefficient_at_that_power_factor_microvolt_per_K": {"600 K": -133, "900 K": -100}}, "gap_of_these_bands_eV": 0.95}, "structure": {"cell": {"a": 7.894, "b": 7.877, "c": 6.596, "beta": 126.21}, "sites": [["Cu", "4b", 0, 0.2351, 0], ["Hg", "2a", 0.4911, 0, 0.4839], ["Ge", "2a", 0.9815, 0, 0.4806], ["Se", "2a", 0.3548, 0, 0.7649], ["S", "2a", 0.8938, 0, 0.7505], ["S", "4b", 0.3546, 0.2751, 0.2156]], "relaxed_in": "r²SCAN", "starting_structure": "a calculated one from the Open Quantum Materials Database"}, "ground_state": {"method": "r²SCAN", "program": "dft", "energy_above_hull_meV_per_atom": 24, "magnetic_order": "none"}, "notes_on_the_results": {"notes": ["The bands are r²SCAN's, corrected by a fit to HSE06's own levels at 54 k-points. Near the edges the fit misses a point that is left out of it by about 10 meV, on average.", "The bands have a gap of 0.95 eV, against a gap of 0.22 eV in r²SCAN with spin–orbit coupling. HSE06 was made self-consistent on a thin k-mesh, which can widen a narrow gap by about 0.05 eV.", "Within 0.3 eV of their bottom, the conduction bands have minima at Γ (one valley).", "The undoped values hang on the gap, and the coefficient above all on the assumption that electrons and holes have the same relaxation time. At 600 and 900 K they hold only for a perfect crystal, since a real one's defects can outnumber so few carriers. At 600 K the coefficient can be tens of μV/K off, since the sums count no state over 18 kT from the Fermi level. At 300 K the gap is too wide for the sums to give them.", "A null Seebeck coefficient at one doping is where the Fermi level would lie over 0.5 eV beyond the gap, which wasn't calculated.", "The highest power factor is sought among the dopings of 10¹⁷ to 10²¹ per cm³ that give the coefficient the carriers' own sign, and leave the Fermi level within 0.5 eV of the gap. At 600 and 900 K it is still rising at one of those limits. At 600 and 900 K its coefficient is under 100 μV/K in size, so the carriers' own conduction of heat would leave a poor thermoelectric."]}, "run_times": {"this_property": ["r²SCAN+SOC single point with band energies, 9 runs (8 atoms, 120 k-points): from 17 s (bands at 10 k-points) to 63 s (bands at 131 k-points) on 16 vCPUs (AMD EPYC), summing to 5.3 min.", "Gaussian-process model of a hybrid's correction to the bands, 4 runs: 3 to 6 s each on 4 vCPUs (AMD EPYC), summing to 17 s.", "HSE06+SOC single point with band energies, 3 runs (8 atoms, 3×3×3 k-mesh, light settings): from 2.3 min (bands at 13 k-points) to 3.4 min (bands at 18 k-points) on 16 vCPUs (AMD EPYC), summing to 8.6 min.", "BoltzTraP2, band interpolation and Boltzmann transport (8 atoms, 10 bands, 597 irreducible k-points): 42 s on 4 vCPUs (AMD EPYC).", "BoltzTraP2, band interpolation and search for valleys (8 atoms, 10 bands, 597 irreducible k-points): 38 s on 4 vCPUs (AMD EPYC).", "Together these used 3.8 vCPU-hours."]}}